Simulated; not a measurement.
{"formula": "Bi(HSeO3)(SeO3)", "space_group": "Cc", "property": "point defect", "of": {"defect": "La on Bi's site"}, "method": {"name": "r²SCAN+rVV10 supercell at one k-point, searched from several starting structures in PBEsol, corrected for its size, and set against HSE06's band edges", "program": "VASP 6.6.1, with our DFT code for the band edges and the permittivity, and pydefect 0.10.1 for the correction", "known_error": "This sort of defect wasn't checked systematically, but donors' levels deeper than 0.1 eV were 0.4 eV from measured ones on average, and anion vacancies' 0.6 eV; formation energies were 0.5 eV off for Schottky and Frenkel pairs, nearly all in halides, and a like calculation of neutral oxygen vacancies was 0.8 eV off."}, "notes": ["Charges from +2 to −2 were calculated, in a supercell of 120 atoms whose images lie 11.0 Å apart. There, at one k-point, VASP relaxed 17 defect structures with PBEsol, and then, with r²SCAN+rVV10, the best at each charge that the defect held. A relaxation stops, often at its first step in the second functional, once it is predicted to gain under 4 meV more in the first or 8 meV in the second, and that gain is counted. One that runs out of steps may have up to 50 meV left. The size correction (after Kumagai and Oba) uses a static permittivity of 8.6 to 18.9 by axis.", "An electron that might trap itself beside it wasn't sought. This La has its usual valence at a charge of 0, so at −2 the last electrons may be trapped on the host's atoms beside it. Only the nearest neighbours are listed, so longer bonds may be left out.", "The remaining notes are on the crystal's structure and ground state.", "Without spin–orbit coupling, a wide gap in r²SCAN+rVV10 of an oxide of Bi is typically within about 10% of the measured edge of absorption.", "With spin–orbit coupling a gap in r²SCAN+rVV10 is usually too narrow, so it needn't be nearer the real one than the gap without."], "caution": "Some of these results are doubtful; see the notes after them.", "structure": {"cell": {"a": 5.483, "b": 7.547, "c": 13.939, "beta": 89.24}, "sites": [["Bi", "4a", 0, 0.1936, 0], ["H", "4a", -0.0843, 0.1082, 0.7994], ["Se", "4a", 0.456, 0.0667, 0.1404], ["Se", "4a", 0.478, 0.3081, 0.822], ["O", "4a", 0.2599, 0.2468, 0.3576], ["O", "4a", 0.2215, 0.3257, 0.6235], ["O", "4a", 0.3267, 0.3543, 0.9256], ["O", "4a", 0.2435, 0.2313, 0.1299], ["O", "4a", 0.4093, -0.0261, 0.0276], ["O", "4a", 0.5592, 0.5278, 0.789]], "relaxed_in": "r²SCAN+rVV10", "starting_structure": "a calculated one from the Materials Project"}, "values": {"stable_charges": null, "transition_levels": null, "formation_energy_with_fermi_level_at_valence_band_top_eV": null, "formation_energy_with_fermi_level_in_mid_gap_eV": null}, "ground_state": {"method": "r²SCAN+rVV10", "program": "our DFT code", "energy_above_hull_meV_per_atom": 27, "magnetic_order": "none"}, "notes_on_the_results": {"notes": ["The band edges are HSE06's, by our DFT code, 4.9 eV apart. Aligned by the mean electrostatic potential, HSE06's valence-band top lies 0.50 eV below r²SCAN+rVV10's, and its conduction-band bottom 0.38 eV above r²SCAN+rVV10's, whose gap is 4.00 eV with the supercell's settings. These values leave out spin–orbit coupling, which narrows the ground state's gap by 0.75 eV. Unless it is said below, a deep level stays put while those edges move, so its depth changes by that edge's shift.", "The defect's levels aren't settled, since at a charge of 0 and −1 a run didn't finish or didn't settle.", "The study goes on without counting those runs of the defect, so none of the numbers below is settled. As the Fermi level rises through the gap, the defect's charge goes from +1 to 0, then −2. (+1/0) lies 0.77 eV above the valence-band top and 4.11 eV below the conduction-band bottom: its hole traps itself on and around one Se (one with 3 O neighbours). That comes from the closed shell's own orbital, counted from the band edge, which avoids the self-interaction that spreads such a carrier. This level moves with that edge, so HSE06's shift is no part of its depth. In our tests a carrier that spreads this far over its neighbours came out 0.2 to 0.3 eV too deep in a cell of the usual size. This study doesn't try the perfect crystal, which may trap a hole as deeply by itself. (0/−2) lies 3.19 eV above the valence-band top and 1.69 eV below the conduction-band bottom. It takes more than one electron at once (negative U), and there the charge −1 lies 0.24 eV higher.", "At a charge of 0, it has 7 O at 2.40 to 2.67 Å and 1 H at 2.85 Å, where Bi had 6 O at 2.21 to 2.82 Å and 1 H at 2.91 Å. At a charge of −2, it has 8 O at 2.43 to 2.65 Å and 1 H at 2.95 Å, where Bi had 6 O at 2.21 to 2.82 Å and 1 H at 2.91 Å, and one O atom has moved 1.5 Å off its site. At a charge of +1 the defect has the trapped hole. 27% of its orbital is on one Se, with 61% in all on three O nearby. The Se's 3 bonds to O, of 1.70 to 1.73 Å, shorten by 0.05 Å. At one O, the angle between its two bonds closes from 137° to 126°.", "Formation energy, not settled: 0.29 eV with the Fermi level in mid-gap (−0.49 eV at the valence-band top and −3.10 eV at the conduction-band bottom), under the conditions of growth that favour the defect most, with chemical potentials, counted from the elements at 0 K, of −9.62 eV for La and −2.70 eV for Bi, in equilibrium with solid H₂SeO₃ from the Materials Project and solid La₂(SeO₃)₃ from the Materials Project. Where the energy is below zero, the defect would form until it had moved the Fermi level. These energies put the crystal 27 meV per atom above its competing phases, which is within the functional's error, so the chemical potentials are those at which those phases coexist.", "At a charge of −2 the defect can capture a hole from the valence-band top, which frees 2.94 eV. Its luminescence isn't settled, since its levels aren't, so these numbers are only for information. The atoms then move, by 4.8 amu^½ Å in mass-weighted distance, and give 1.05 eV to phonons, so the emission peaks at 1.89 eV. Of that relaxation, 0.28 eV is the correction for the cell's size, mostly for the ions' polarisation beyond it. The motion and its forces are only those within the cell. By the forces that set off that motion, the phonons' mean energy is 79 meV, and so the Huang–Rhys factor is 13. That makes the band 0.68 eV wide at half its height in the cold, and 0.71 eV at 300 K. The two states' parabolas cross 0.85 eV up, which is the classical barrier to capture without light. Any error in HSE06's gap passes into these energies. This capture is at the level (−1/−2), 2.94 eV above the valence-band top and 1.94 eV below the conduction-band bottom. That isn't among the levels above, since the state at a charge of −1 misses being stable by 0.24 eV where it comes nearest. In that state, with one unpaired electron and 77% of the atoms' spin on one Se and one O, it has 8 O at 2.42 to 2.67 Å, where Bi had 6 O at 2.21 to 2.82 Å, and one O atom has moved 1.3 Å off its site.", "At a charge of 0 and −1 at least one starting structure didn't settle, or rearranged the whole cell, and is left out. Where La has a partly filled d or f shell, its levels are less sure, since r²SCAN misplaces such a shell.", "The remaining notes are on the crystal's structure and ground state.", "The crystal's relaxation moved far from the starting structure."]}, "run_times": {"this_property": ["Our DFT code, r²SCAN single point (20 atoms, 30 k-points): 12 s on 4 vCPUs (Intel Xeon).", "Our DFT code, r²SCAN single point (20 atoms, 144 k-points): 11 s on 16 vCPUs (Intel Xeon).", "Our DFT code, r²SCAN single point with band energies, 2 runs (20 atoms, 30 k-points): 17 s (bands at 45 k-points) and 68 s (bands at 79 k-points) on 16 vCPUs (Intel Xeon).", "Our DFT code, r²SCAN single point with band energies, 2 runs (20 atoms): 22 s (30 k-points, bands at 15 k-points) and 26 s (72 k-points, bands at 4 k-points) on 4 vCPUs (Intel Xeon).", "Our DFT code, HSE06 single point with band energies (20 atoms, 30 k-points, bands at 4 k-points): 14 min on 16 vCPUs (Intel Xeon).", "Our DFT code, r²SCAN DFPT Γ-point phonons, permittivity and Born charges with their ground state (20 atoms, 30 k-points, 144-point k-mesh for the field's response in a reduced basis): 16 min on 16 vCPUs (Intel Xeon).", "pydefect, finite-size charge corrections, 26 runs: 2 to 7 s each on 4 vCPUs (Intel Xeon), summing to 87 s.", "Its runs, timed or not, include those on the perfect crystal, and any on an element, but not those behind its hull of competing phases."]}}